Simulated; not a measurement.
{"formula": "CsBeAsO4", "space_group": "Pna2_1", "property": "surface energy and band edges", "of": {"face": "(0 1 0)", "termination": "O, with Cs at 0.55 Å, O at 1.08 Å and Be at 1.32 Å beneath it as cut"}, "method": {"name": "r²SCAN on a slab, with HSE06 for the band edges that are marked so", "program": "dft", "known_error": "In our tests on ten faces, ionisation energies were on average 0.4 eV off in HSE06 and 0.8 in r²SCAN, and up to 1.1 and 1.7 too low (MgO), and seven faces' affinities 0.3 and 0.4 eV off on average, and up to 0.9 and 1.2; the surface energy is untested."}, "notes": ["The band edges are the crystal's own, and leave out the face's states in the gap.", "The cut parts a slightly buckled plane of atoms, and a face that ends in the whole plane can have very different values.", "The cut breaks 20.6 Cs–O (3.03 to 3.44 Å) and 4.1 Be–O (1.64 Å) bonds per nm², for the two new faces together.", "The slab is bare and stoichiometric. A learned potential (PET-OMat) chose its cut and starting positions, from which r²SCAN relaxed it, with its middle held. A reconstruction may have been missed.", "The remaining notes are on the crystal's structure and ground state.", "The gap in r²SCAN is typically 20 to 30% too narrow, by our tests."], "caution": "Some of these results are doubtful; see the notes after them.", "structure": {"cell": {"a": 9.412, "b": 8.846, "c": 5.167}, "sites": [["Cs", "4a", 0.0061, 0.1826, 0], ["Be", "4a", 0.1706, 0.405, 0.4993], ["As", "4a", 0.1742, 0.5858, 0.9977], ["O", "4a", -0.0001, 0.6225, 0.9823], ["O", "4a", 0.2228, 0.4464, 0.7921], ["O", "4a", 0.2239, 0.538, 0.3003], ["O", "4a", 0.2416, 0.2445, 0.4081]], "relaxed_in": "r²SCAN", "starting_structure": "a measured one from the Crystallography Open Database", "slab": {"atoms": 84, "thickness_A": 26.5, "surface_cell": {"a": 5.17, "b": 9.41, "gamma": 90.0}}}, "values": {"surface_energy_J_per_m2": 0.43, "ionisation_energy_eV": 5.91, "electron_affinity_eV": 0.91, "ionisation_energy_hse06_eV": 6.77, "electron_affinity_hse06_eV": 0.61, "gap_at_face_eV": 4.72, "filled_surface_states_above_valence_top_eV": 0.17, "empty_surface_states_below_conduction_bottom_eV": 0.1, "tensile_surface_stress_averaged_over_directions_N_per_m": 0.2, "outer_atoms_move_out_from_slab_middle_A": {"O": -0.17}}, "ground_state": {"method": "r²SCAN", "program": "dft", "energy_above_hull_meV_per_atom": 0, "magnetic_order": "none"}, "notes_on_the_results": {"notes": ["The lowest of the face's empty states lies only 1.01 eV under the vacuum level, and so may reach well outside the face."]}, "run_times": {"this_property": ["The learned potential PET-OMat, first guess at the structure, which DFT may not use (28 atoms): 15 s on 4 vCPUs (AMD EPYC).", "The learned potential PET-OMat, screening and relaxations of candidate slabs, 4 runs: from 1.8 min (at most 128 atoms, 1 face) to 23 min (at most 128 atoms, 14 faces) on 16 vCPUs, summing to 32 min.", "r²SCAN relaxation in a fixed cell, 6 runs (8 k-points, cell with vacuum): from 44 s (56 atoms, 7 steps) to 1.8 min (84 atoms, 8 steps) on 16 vCPUs, summing to 6.6 min.", "r²SCAN single point, 6 runs: from 26 s (28 atoms, 36 k-points) to 2.7 min (56 atoms, 12 k-points, cell with vacuum) on 4 vCPUs, summing to 6.5 min.", "r²SCAN single point, 6 runs (cell with vacuum): from 22 s (56 atoms, 6 k-points) to 1.9 min (84 atoms, 12 k-points) on 16 vCPUs (Intel Xeon), summing to 5.2 min.", "r²SCAN single point with band energies, 3 runs (84 atoms, cell with vacuum): from 2.3 min (8 k-points, bands at 18 k-points) to 2.9 min (12 k-points, bands at 22 k-points) on 16 vCPUs (Intel Xeon), summing to 7.5 min.", "r²SCAN single point with band energies, 2 runs (28 atoms, bands at 1 k-point): 19 s (16 k-points) and 20 s (18 k-points) on 4 vCPUs (Intel Xeon).", "HSE06 single point with band energies (28 atoms, 18 k-points, bands at 1 k-point): 35 s on 16 vCPUs (Intel Xeon).", "HSE06 single point, 3 runs (56 atoms, cell with vacuum): from 96 s (3 k-points) to 1.9 min (6 k-points) on 16 vCPUs (Intel Xeon), summing to 5.3 min.", "Together these used 16 vCPU-hours.", "These runs were for 3 cuts of its faces together."]}}